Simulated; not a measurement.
{"formula": "Bi2ZnB2O7", "space_group": "Pba2", "property": "the elastic constants, and the bulk, shear and Young's moduli", "method": {"name": "small strains, starting from the crystal as relaxed in r²SCAN+rVV10", "program": "our DFT code", "run_in": "r²SCAN+rVV10", "as_run": ["Our DFT code strained the relaxed crystal, in r²SCAN+rVV10."], "in_general": "The cell is strained slightly along each independent direction, its atoms are relaxed, and the elastic constants are read from the stresses, in the ground state's own method and magnetic order. The moduli are Hill's means for a dense polycrystal at 0 K. They say how a perfect crystal gives at first, and nothing of when it yields or breaks. Our DFT code, VASP or ABINIT gives the forces and stresses, and our own scripts fit the constants to them. Outside our DFT code they also relax the atoms, and they correct VASP's stress for its cutoff."}, "notes": ["Our DFT code strained the relaxed crystal, in r²SCAN+rVV10."], "values": {"bulk_modulus_in_GPa": 111, "shear_modulus_in_GPa": 49, "Young's_modulus_in_GPa": 129}, "structure": {"cell": {"a": 10.784, "b": 10.934, "c": 4.89}, "sites": [["Bi", "4c", 0.0139, 0.186, 0], ["Bi", "4c", 0.1795, 0.5304, -0.0026], ["Zn", "4c", 0.2404, 0.2584, 0.5095], ["B", "4c", 0.0153, 0.6275, 0.455], ["B", "4c", 0.1162, 0.9798, 0.497], ["O", "2a", 0, 0, 0.6226], ["O", "2b", 0, 0.5, 0.3638], ["O", "4c", 0.0212, 0.6407, 0.7516], ["O", "4c", 0.0859, 0.2971, 0.3312], ["O", "4c", 0.1309, 0.6724, 0.3126], ["O", "4c", 0.1342, 0.0217, 0.24], ["O", "4c", 0.1989, 0.9154, 0.646], ["O", "4c", 0.1995, 0.1737, 0.8429]], "relaxed_in": "r²SCAN+rVV10", "starting_structure": "a measured one from the Crystallography Open Database"}, "notes_on_the_results": {"notes": ["Elastic constants in GPa (atoms relaxed under strains of about 1%, x along a and y in the plane of a and b): C₁₁ = 181, C₁₂ = 73.9, C₁₃ = 79.2, C₂₂ = 140, C₂₃ = 96.2, C₃₃ = 186, C₄₄ = 60.8, C₅₅ = 59.4, C₆₆ = 48.5.", "A polycrystal, by Hill's mean: bulk modulus 111 GPa, shear modulus 49.4 GPa, Young's modulus 129 GPa, Poisson's ratio 0.31."]}, "run_times": {"this_calculation": ["Our DFT code, r²SCAN+rVV10 relaxation in a fixed cell for the elastic constants, 7 runs (48 atoms, 32 k-points): from 82 s (4 steps) to 13 min (10 steps) on 16 vCPUs, summing to 37 min."]}}